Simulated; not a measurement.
{"formula": "BaRh2In2", "space_group": "Fddd", "property": "relaxed structure and formation energy", "method": {"name": "r²SCAN", "program": "dft", "known_error": "On alloys and other crystals with few anions or none in our tests, it missed measured formation enthalpies by 0.05 eV per atom and volumes by 1.5% on average. Its competing phases and elements may have used any of our builds. Put on one zero, their energies agreed within 0.13 meV per atom in nine of ten, but about one magnetic run in fifty ended in another state."}, "notes": ["A learned potential took the relaxation's first steps, and DFT finished it. No distortion of lower symmetry was looked for, except any that an order of spins or orbitals brings, so the crystal may be unstable against one.", "The hull is built from a list of measured and predicted phases of these elements, in the same method. Most of those were relaxed by a learned potential and then loosely by DFT, which in a few left the potential's cell as it was.", "In our tests the cohesive energies of 22 transition metals missed by 0.4 eV per atom on average, and a compound carries its elements' errors in proportion.", "The formation energy is relative to bcc Ba, fcc Rh and tetragonal In.", "Our list of phases has no other structure of this formula, so none was compared."], "caution": "Some of these results are doubtful; see the notes after them.", "values": {"formation_energy_eV_per_atom": -0.516, "energy_above_hull_meV_per_atom": 10, "cohesive_energy_eV_per_atom": 4.06, "band_gap_eV": 0.0, "states_at_fermi_level_per_eV_per_atom": 0.1, "unenhanced_sommerfeld_coefficient_mJ_per_K2_per_mol_of_atoms": 0.24, "density_g_per_cm3": 7.67, "volume_Å3_per_atom": 24.81, "magnetic_order": "none", "dimensions_of_bonding": 3, "is_polar": false, "nearest_neighbours_Å": {"Rh–In": 2.61, "Ba–Rh": 3.39}, "neighbours": {"Ba": "8 Rh (4 at 3.39 and 4 at 3.81 Å) and 10 In (2 at 3.65, 4 at 3.66 and 4 at 3.97 Å)", "Rh": "4 In (2 at 2.61 and 2 at 2.65 Å), 3 Rh (1 at 3.20 and 2 at 3.27 Å) and 4 Ba (2 at 3.39 and 2 at 3.81 Å)", "In": "4 Rh (2 at 2.61 and 2 at 2.65 Å), 2 In at 3.37 Å and 5 Ba (1 at 3.65, 2 at 3.66 and 2 at 3.97 Å)"}, "lowest_mixture_of_other_formulas": [{"formula": "Ba3Rh4In4", "space_group": "I-43m", "share_of_atoms": 0.733, "formation_energy_eV_per_atom": -0.53, "structure_is_from": "OQMD"}, {"formula": "RhIn", "space_group": "Pm-3m", "share_of_atoms": 0.267, "formation_energy_eV_per_atom": -0.515, "structure_is_from": "the Materials Project"}], "energy_above_that_mixture_meV_per_atom": 10}, "structure": {"origin_choice": 2, "cell": {"a": 5.987, "b": 11.534, "c": 14.373}, "sites": [["Ba", "8a", 0.125, 0.125, 0.125], ["Rh", "16g", 0.125, 0.125, 0.5137], ["In", "16f", 0.125, 0.4417, 0.125]], "relaxed_in": "r²SCAN", "before_relaxation": {"source": "a calculated one from the Alexandria database", "space_group": "Fddd", "origin_choice": 2, "cell": {"a": 6.038, "b": 11.594, "c": 14.521}, "sites": [["Ba", "8a", 0.125, 0.125, 0.125], ["Rh", "16g", 0.125, 0.125, 0.5144], ["In", "16f", 0.125, 0.4403, 0.125]]}}, "notes_on_the_results": {"notes": ["The states at the Fermi level are averaged over about 0.1 eV. Its bands overlap so little that this average may be what gives it most of them, so they and the Sommerfeld coefficient are only rough.", "The relaxed crystal is itself among the listed phases, one from Alexandria.", "No lower state came from starting with parallel spins.", "It has no gap, as the valence and conduction bands overlap, by at least 0.18 eV.", "Its bands, in r²SCAN, touch or overlap only slightly, and that functional can close a real gap."]}, "run_times": {"relaxation_and_ground_state": ["The learned potential PET-MAD, first guess at the structure, which DFT may not use (10 atoms): 13 s on 4 vCPUs (AMD EPYC).", "r²SCAN single point, 4 runs (10 atoms): from 11 s (160 k-points, light settings) to 24 s (160 k-points, spin-polarised, light settings) on 4 vCPUs (AMD EPYC), summing to 72 s.", "r²SCAN single point (10 atoms, 480 k-points): 11 s on 16 vCPUs (AMD EPYC).", "r²SCAN relaxation (10 atoms, 160 k-points, 5 steps): 13 s on 16 vCPUs (AMD EPYC).", "r²SCAN single point with band energies, 3 runs (10 atoms, 240 k-points): from 14 s (bands at 68 k-points) to 37 s (bands at 590 k-points) on 16 vCPUs (AMD EPYC), summing to 69 s.", "r²SCAN single point with band energies (10 atoms, 240 k-points, bands at 17 k-points): 24 s on 4 vCPUs (AMD EPYC).", "Together these used 32 vCPU-minutes."]}}